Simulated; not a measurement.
{"material": "amorphous Hf₄₅Si₂₈Mg₁₈Ti₉ oxide", "family": "amorphous high-κ oxides", "design": {"base": "Hf", "second": "Ti", "second_percent": 9, "third": "Si", "third_percent": 28, "fourth": "Mg", "fourth_percent": 18, "nitrogen": 0}, "nominal_atomic_percent": {"Hf": 15.96, "Mg": 6.38, "O": 64.54, "Si": 9.93, "Ti": 3.19}, "method": "One cell of this glass, which learned potentials quenched from the melt and DFT then relaxed. One cell's values scatter about the glass's. Springs kept the hot anions from pairing. So fast a quench leaves more disorder than a real glass has, and the composition may really crystallise or unmix. VASP then calculated the cells in r²SCAN+rVV10 at one k-point, without spin. A learned potential proposes how the ions follow a strain or a field, and directions in which it slides are pinned. That can leave one cell's modulus a fifth too high. The moduli are Voigt's averages, an upper bound. Neighbours are counted within 1.32 times the cation's usual distance to its three nearest anions, and their means are over the cations. The mean bond length averages each kind of bond's median. The formation energy is from the elements' crystals and molecules, with no correction. The electrons' responses are plain r²SCAN's. The spectrum is of independent electrons on a finer mesh, with the empty bands raised by HSE06's shift. Tauc's line is fitted where α is 30,000 to 200,000 per cm, and no gap is given where it ends well below the cells' lowest transitions. The index is at 633 nm, from ε∞ in a finite field, with that spectrum's dispersion.", "check_against_measurements": {"summary": "Against measurements on dense films and bulk glasses of oxides and oxynitrides, this method's mean error, and its root-mean-square error in a change, were: density 1% low and 5% (45 cases); Young's modulus 18% low and 21% (29 cases); index 1% high and 3% (34 cases); dielectric constant κ 3% low and 37% (76 cases); Tauc gap 13% low and 23% (31 cases, and 1 with no value). Over amorphous materials of all sorts, they were 1% high and 2% for 50 bond lengths, and 1% high and 13% for 53 coordination numbers. No formation energy or thermal conductivity was compared.", "properties": {"density": {"bar": "met", "least_change_taken_as_resolved": "12%"}, "Young's modulus": {"bar": "missed, with an error in a change of 21% (23% among films), against a bar of 11% and 64% for predicting no change", "least_change_taken_as_resolved": "26%"}, "refractive index": {"bar": "missed, with an error in a change of 4.1% among films, against a bar of 3.5% and 19% for predicting no change", "least_change_taken_as_resolved": "7%"}, "dielectric constant κ": {"bar": "missed, with an error in a change of 37% (45% among films), against a bar of 15% and 90% for predicting no change", "least_change_taken_as_resolved": "57%"}, "Tauc gap": {"bar": "missed, with an error in a change of 23%, against a bar of 9% and 39% for predicting no change", "least_change_taken_as_resolved": "26%"}, "mean bond length": {"bar": "missed, with an error in a change of 2.7% among films, against a bar of 2% and 22% for predicting no change", "least_change_taken_as_resolved": "4%"}, "mean coordination number": {"bar": "missed, with an error in a change of 13% (15% among films), against a bar of 10% and 69% for predicting no change", "least_change_taken_as_resolved": "17%"}}}, "atoms_in_the_cell": {"Hf": 16, "Mg": 7, "O": 65, "Si": 10, "Ti": 3}, "density_g_per_cm3": 5.937, "youngs_modulus_gpa": 92.981, "mean_coordination": 5.333, "mean_bond_length_angstrom": 1.972, "formation_energy_ev_per_atom": -3.342, "static_dielectric_constant": 15.023, "refractive_index": 1.866, "tauc_gap_ev": 4.876, "bulk_modulus_gpa": 97.585, "shear_modulus_gpa": 34.663, "electronic_dielectric_constant": 3.395, "hse06_gap_between_levels_at_gamma_ev": 4.612, "failures": [], "structure_from_the_learned_potential": {"cubic_cell_side_angstrom": 10.806, "positions_angstrom": {"Hf": [[0.474, 8.348, 1.863], [7.359, 4.007, 7.91], [7.615, 0.967, 8.974], [3.377, 1.3, 3.955], [9.068, 1.185, 6.084], [4.091, 1.61, 8.637], [7.384, 3.932, 0.695], [4.903, 5.645, 10.105], [7.434, 7.474, 8.995], [9.962, 8.93, 7.301], [5.956, 9.678, 10.688], [0.348, 0.879, 8.739], [5.798, 2.162, 5.913], [1.224, 4.999, 1.763], [2.211, 9.414, 9.692], [3.577, 8.219, 1.873]], "Mg": [[8.186, 6.385, 5.513], [6.908, 3.909, 4.022], [9.205, 2.989, 3.092], [8.839, 9.13, 4.006], [2.07, 0.5, 6.429], [6.306, 6.957, 2.058], [0.148, 6.81, 9.676]], "O": [[3.968, 9.324, 0.007], [2.065, 7.772, 4.794], [6.958, 5.448, 9.352], [0.618, 5.721, 8.048], [1.503, 0.37, 10.702], [9.564, 3.722, 1.015], [10.121, 7.053, 6.12], [4.597, 6.783, 0.877], [4.937, 9.224, 6.985], [8.684, 4.919, 3.922], [8.484, 2.391, 7.593], [6.875, 7.925, 0.078], [4.761, 2.958, 4.184], [0.258, 1.22, 6.801], [6.563, 4.169, 6.037], [3.42, 4.861, 9.05], [7.638, 0.139, 0.28], [5.531, 0.575, 9.496], [9.214, 0.015, 8.125], [6.826, 0.523, 6.934], [6.994, 9.481, 8.839], [8.9, 5.138, 7.118], [3.035, 4.258, 1.893], [8.148, 7.345, 3.575], [2.028, 6.843, 2.058], [9.575, 9.418, 1.441], [4.11, 6.902, 6.256], [7.36, 2.971, 2.343], [4.362, 7.706, 3.651], [5.277, 7.174, 8.626], [9.828, 1.661, 10.05], [2.544, 0.272, 8.355], [9.408, 7.616, 8.878], [7.867, 5.803, 1.488], [6.619, 9.266, 4.695], [2.964, 1.3, 2.062], [2.88, 8.122, 8.326], [0.84, 9.428, 6.316], [0.415, 9.636, 8.756], [3.946, 1.376, 6.377], [5.463, 4.215, 0.447], [1.071, 8.114, 10.731], [5.607, 2.788, 7.897], [5.244, 0.473, 3.913], [1.362, 2.788, 8.695], [9.644, 1.264, 1.784], [8.918, 9.936, 5.791], [1.031, 2.643, 0.868], [10.324, 6.441, 2.209], [0.38, 4.448, 5.853], [0.926, 5.192, 10.56], [0.407, 3.963, 3.264], [2.319, 10.481, 4.622], [7.534, 7.822, 6.878], [5.654, 9.333, 2.067], [0.022, 9.07, 3.81], [3.391, 2.178, 10.397], [5.748, 5.349, 3.195], [1.987, 2.489, 4.802], [10.129, 2.256, 4.677], [7.79, 10.553, 2.901], [7.568, 2.009, 4.92], [3.153, 5.426, 4.402], [2.073, 9.437, 2.125], [7.466, 2.836, 9.796]], "Si": [[8.832, 6.082, 2.773], [8.688, 10.746, 1.517], [6.228, 10.142, 3.389], [10.243, 2.326, 0.64], [2.307, 1.593, 0.622], [4.253, 7.849, 7.552], [3.456, 6.966, 4.781], [10.442, 5.576, 6.746], [1.306, 9.187, 4.799], [0.594, 3.285, 4.728]], "Ti": [[6.673, 9.478, 6.561], [1.673, 4.465, 9.037], [4.203, 4.491, 3.262]]}}, "structure_relaxed_by_dft": {"cubic_cell_side_angstrom": 10.789, "positions_angstrom": {"Hf": [[0.47, 8.334, 1.855], [7.355, 4.005, 7.903], [7.574, 0.977, 8.943], [3.379, 1.295, 3.974], [9.057, 1.183, 6.08], [4.063, 1.643, 8.614], [7.369, 3.928, 0.69], [4.895, 5.64, 10.091], [7.418, 7.472, 8.99], [9.957, 8.932, 7.307], [5.93, 9.691, 10.668], [0.346, 0.891, 8.741], [5.801, 2.153, 5.89], [1.201, 4.99, 1.753], [2.206, 9.404, 9.697], [3.571, 8.204, 1.879]], "Mg": [[8.144, 6.359, 5.513], [6.867, 3.909, 4.007], [9.142, 2.937, 3.126], [8.824, 9.095, 4.04], [2.072, 0.454, 6.437], [6.299, 6.959, 2.05], [0.14, 6.783, 9.664]], "O": [[3.953, 9.297, 0.022], [2.057, 7.739, 4.775], [6.945, 5.451, 9.352], [0.627, 5.725, 8.029], [1.5, 0.382, 10.694], [9.554, 3.744, 1.042], [10.095, 7.052, 6.092], [4.589, 6.77, 0.88], [4.914, 9.202, 6.949], [8.652, 4.896, 3.909], [8.473, 2.39, 7.574], [6.846, 7.932, 0.084], [4.761, 2.96, 4.177], [0.258, 1.198, 6.795], [6.555, 4.163, 6.028], [3.44, 4.83, 9.009], [7.616, 0.159, 0.275], [5.496, 0.571, 9.463], [9.189, 0.024, 8.129], [6.833, 0.525, 6.891], [6.97, 9.474, 8.803], [8.895, 5.131, 7.118], [3.018, 4.258, 1.858], [8.131, 7.331, 3.564], [2.02, 6.834, 2.046], [9.576, 9.417, 1.382], [4.087, 6.857, 6.259], [7.323, 2.952, 2.327], [4.368, 7.686, 3.656], [5.267, 7.176, 8.617], [9.83, 1.709, 10.035], [2.553, 0.264, 8.357], [9.395, 7.604, 8.86], [7.845, 5.799, 1.473], [6.631, 9.237, 4.692], [2.983, 1.298, 2.075], [2.86, 8.112, 8.317], [0.849, 9.409, 6.309], [0.411, 9.634, 8.758], [3.933, 1.383, 6.368], [5.446, 4.198, 0.438], [1.07, 8.084, 10.707], [5.637, 2.749, 7.888], [5.268, 0.489, 3.97], [1.412, 2.766, 8.654], [9.628, 1.274, 1.787], [8.911, 9.917, 5.801], [1.038, 2.653, 0.891], [10.303, 6.426, 2.2], [0.38, 4.436, 5.85], [0.936, 5.164, 10.525], [0.407, 3.963, 3.263], [2.331, 10.448, 4.611], [7.51, 7.792, 6.873], [5.63, 9.369, 2.072], [0.016, 9.054, 3.798], [3.393, 2.185, 10.393], [5.737, 5.348, 3.175], [1.996, 2.489, 4.797], [10.127, 2.236, 4.676], [7.798, 10.529, 2.9], [7.577, 2.028, 4.881], [3.144, 5.393, 4.376], [2.065, 9.431, 2.111], [7.468, 2.847, 9.773]], "Si": [[8.811, 6.063, 2.764], [8.678, 10.733, 1.501], [6.233, 10.137, 3.402], [10.232, 2.346, 0.655], [2.314, 1.6, 0.642], [4.23, 7.831, 7.539], [3.451, 6.931, 4.772], [10.432, 5.582, 6.726], [1.307, 9.16, 4.787], [0.599, 3.279, 4.719]], "Ti": [[6.662, 9.454, 6.565], [1.689, 4.456, 8.999], [4.195, 4.476, 3.218]]}}, "run_times": ["melt and quench on the learned potential PET-MAD-S 1.6, 6 runs (99 to 102 atoms): 6,071 to 7,153 s each on 4 vCPUs (AMD EPYC).", "r²SCAN+rVV10 relaxation in VASP, 6 runs (99 to 102 atoms): 439 to 890 s each on 16 vCPUs (AMD EPYC, Intel Xeon).", "r²SCAN response to a field in VASP, 4 runs (99 to 102 atoms): 1,162 to 1,706 s each on 16 vCPUs (AMD EPYC).", "r²SCAN+rVV10 force constants in VASP, 4 runs (99 to 102 atoms): 535 to 896 s each on 16 vCPUs (AMD EPYC, Intel Xeon).", "r²SCAN+rVV10 elastic constants in VASP, 6 runs (99 to 102 atoms): 826 to 1,678 s each on 16 vCPUs (AMD EPYC, Intel Xeon).", "HSE06 levels in VASP, 4 runs (99 to 102 atoms): 123 to 163 s each on 16 vCPUs (AMD EPYC, Intel Xeon).", "r²SCAN optical spectrum in VASP, 4 runs (99 to 102 atoms): 444 to 852 s each on 16 vCPUs (AMD EPYC, Intel Xeon)."]}